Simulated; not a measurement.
{"compound": "Mg2(C8H11N2)2(tBu)2", "formula": "C24H40Mg2N4", "g_per_mol": 433.2, "ligands_with_charges_guessed_from_their_bond_lengths": {"C8H11N2": "CC(C)N=Cc1ccc[n-]1, bound by 2 N to 2 metal atoms", "tBu": "C[C-](C)C, bound by 1 C"}, "crystal": "The start is a measured structure (at 100 K, Janusz Lewinski et al., 2005, doi:10.1039/b509669c; COD 7100279). As it's used here, it's in P-1 and is made of molecules, with 1 C24H40Mg2N4 in a primitive cell.", "method": "Plane-wave PAW DFT in VASP 6.6.1, at 520 eV, without spin–orbit coupling. rev-vdW-DF2 relaxed the crystal, with its cell and in its starting symmetry unless a mode at Γ proved clearly unstable, and the free molecule. r²SCAN-D4, r²SCAN+rVV10 and, in all but the dearest crystals, PBE0-D4 are single points on those structures. The compound is taken to stay this crystal and to evaporate whole: melting, other crystal forms, the loss of a ligand and decomposition weren't calculated, so a value doesn't show that it can be sublimed. Each molecule is in a cube that keeps it over 9 Å from its images, with a dipole correction. The crystal's k-mesh is 2×2×2 for its energies, in a primitive cell of 8.5×8.9×9.4 Å. PBE0's exact exchange is cut off at 7 Å in both phases. No other size of molecule was tried in the vapour. Every method shares rev-vdW-DF2's harmonic vibrations. The crystal has no thermal expansion or disorder, which overstates the entropy of sublimation and the pressure. The gas is ideal, with one conformer and any mirror image. Above its melting point the real pressure is the liquid's, which is lower. The vibrations come from finite differences, of 0.007 Å in the gas and 0.007 Å in the crystal, in a cell of 210 atoms at one k-point, with Phonopy and no dipole–dipole correction. Imaginary modes count as real, and none as under 8 cm⁻¹. By our own approximation, each group that can turn has a weak further spring, so that its entropy tends to a free rotor's and doesn't grow without limit.", "known_errors": ["In a check against measurements, rev-vdW-DF2 met our marks for enthalpies and temperatures, but missed our mark for changes between like compounds. They're mostly halides, carbonyls, cyclopentadienyls and β-diketonates, with no amide or alkoxide. Some vibrations, single points and gases' shapes were redone after its first scores.", "On 69 measured crystals the enthalpy's mean error was 13% in rev-vdW-DF2, 13% in r²SCAN-D4, 19% in r²SCAN+rVV10 and 11% in PBE0-D4, with biases of +8%, +3%, +17% and +3%. Part of that is the measurements', as two of one compound differ by 13% on average, in the 39 that have several. In rev-vdW-DF2 the change between 92 like pairs was off by 14 kJ/mol (81% of its mean size), with the right sign in 40 of the 53 changes of 10 kJ/mol or more.", "On 29, the kelvins at which a measured pressure is reached were off by 8%, 12%, 8% and 12%, in that order of methods, and the pressures by a mean 1.0, 1.6, 1.0 and 1.7 powers of ten. For the 16 metal-organics, hypothetical packings included, log10 of the calculated pressure over the measured one averaged +1.2, +1.9, +0.1 and +2.4, and 9 M(acac)3's entropies of sublimation were 12 to 20% too high, which r²SCAN+rVV10's high enthalpies offset.", "Hypothetical packings were off by 24% in 25 enthalpies and 15% in 6 temperatures, in rev-vdW-DF2. The worst temperature, ZrBr4's, was off by -44%.", "A second DFT program, our DFT code, repeated 44 early crystals' static energies on the same structures. It differed by a mean 1.5% in r²SCAN+rVV10, but was always lower in rev-vdW-DF2: by 4 to 7% for compounds with carbon, and by up to 18% for halides.", "In small crystals, 680 eV (six tested) or finer grids (five) moved the static energies by 0.6% at most. Another 3 Å on the least vacuum and the mesh's least repeat (eleven) moved them by up to 0.3%, or 2% in SbI3. A larger cell for the vibrations moved six crystals' entropies by up to 1.6%, and their lowest optical modes by up to 7%, but in 39 whose first cell had forces of over 0.04 eV/Å it moved the entropy by up to 6%, and in 17 of those a low mode by 10 to 58%. ", "For a random 30 early molecules of over 35 atoms, a longer search of the gas's shapes, from another seed, gained at most 0.6 kJ/mol (0.3% of the static energy). "], "spin": {"net_unpaired_electrons": "0", "about": "No other spin of the crystal's own molecule was calculated. The monomer's spin was chosen separately."}, "sublimation": [{"change": "Mg2(C8H11N2)2(tBu)2, crystal → Mg2(C8H11N2)2(tBu)2, gas", "static_energy_kJ_per_mol": {"rev-vdW-DF2": 165.0, "r²SCAN-D4": 152.7, "r²SCAN+rVV10": 174.1, "PBE0-D4": 143.9, "range": "30.2 kJ/mol, 19% of their mean size"}, "enthalpy_at_298_K_kJ_per_mol": {"rev-vdW-DF2": 160.5, "r²SCAN-D4": 148.2, "r²SCAN+rVV10": 169.6, "PBE0-D4": 139.4, "range": "30.2 kJ/mol, 20% of their mean size"}, "entropy_at_298_K_and_1_bar_J_per_mol_K": 283, "zero_point_change_kJ_per_mol": -5.1}, {"change": "1/2 Mg2(C8H11N2)2(tBu)2, crystal → MgC12H20N2 (the monomer), gas", "static_energy_kJ_per_mol": {"rev-vdW-DF2": 141.7, "r²SCAN-D4": 141.7, "r²SCAN+rVV10": 153.6, "PBE0-D4": 133.8, "range": "19.8 kJ/mol, 14% of their mean size"}, "enthalpy_at_298_K_kJ_per_mol": {"rev-vdW-DF2": 137.5, "r²SCAN-D4": 137.5, "r²SCAN+rVV10": 149.4, "PBE0-D4": 129.7, "range": "19.7 kJ/mol, 14% of their mean size"}, "entropy_at_298_K_and_1_bar_J_per_mol_K": 251, "zero_point_change_kJ_per_mol": -3.6}], "vapour_pressure_over_the_crystal": {"°C": [25, 125, 175, 225], "log10_Pa": {"r²SCAN-D4": [-5.8, 0.5, 2.6, 4.3], "r²SCAN+rVV10": [-8.0, -1.5, 0.7, 2.5], "PBE0-D4": [-4.3, 1.6, 3.6, 5.2]}, "K_at_which_it_is_133_Pa_(1_Torr)": {"rev-vdW-DF2": 449, "r²SCAN-D4": 436, "r²SCAN+rVV10": 487, "PBE0-D4": 410, "range": "77 K, 17% of their mean size"}, "share_of_the_molecules_there": {"Mg2(C8H11N2)2(tBu)2": {"rev-vdW-DF2": 0.089, "r²SCAN-D4": 0.71, "r²SCAN+rVV10": 0.24, "PBE0-D4": 0.73}, "MgC12H20N2 (the monomer)": {"rev-vdW-DF2": 0.91, "r²SCAN-D4": 0.29, "r²SCAN+rVV10": 0.76, "PBE0-D4": 0.27}}}, "parts_of_the_first_static_energy_kJ_per_mol": {"parting_the_rigid_molecules_in_rev-vdW-DF2": 169.6, "their_relaxing_in_the_gas_in_rev-vdW-DF2": -4.7, "the_D4_term_of_r²SCAN-D4": 94.3, "the_D4_term_of_PBE0-D4": 150.2}, "in_rev-vdW-DF2": {"mean_bonds_Å": {"measured": {"Mg–N": 2.167, "Mg–C": 2.129, "Mg to Mg (bridged, and perhaps no bond)": 3.002}, "relaxed_crystal": {"Mg–N": 2.17, "Mg–C": 2.143, "Mg to Mg (bridged, and perhaps no bond)": 2.985}, "gas": {"Mg–N": 2.173, "Mg–C": 2.137, "Mg to Mg (bridged, and perhaps no bond)": 2.995}}, "crystal": {"density_g_per_cm3": 1.132, "short_contacts_between_molecules_Å": {"H···H": 2.27, "C···H": 2.86, "C···C": 3.45}, "lowest_optical_modes_at_Γ_cm-1": "45 49 50 66 69 71 75 81 82 84 89 95", "space_group": "P-1", "hall_symbol": "-P 1", "cell_Å_and_degrees": [8.478, 8.883, 9.411, 89.046, 83.076, 64.701], "fractional_sites": "Mg 0.0770 0.0542 0.3692; N 0.3234 0.8403 0.3453; N 0.1263 0.0405 0.5912; C 0.2352 0.0957 0.7852; C 0.3735 0.9621 0.7050; C 0.3975 0.8287 0.4613; C 0.0884 0.1407 0.7125; C 0.3048 0.9309 0.5865; C 0.4168 0.5711 0.2127; C 0.3854 0.8331 0.0841; C 0.9013 0.2840 0.1368; C 0.8636 0.4192 0.3763; C 0.1430 0.3379 0.2151; C 0.4340 0.7354 0.2194; C 0.9950 0.2872 0.2652; H 0.2394 0.1547 0.8841; H 0.5092 0.8963 0.7267; H 0.5377 0.7443 0.4631; H 0.9572 0.2403 0.7404; H 0.4413 0.5070 0.3146; H 0.5147 0.4881 0.1275; H 0.2857 0.5902 0.1890; H 0.2475 0.8659 0.0689; H 0.4693 0.7585 0.9887; H 0.4022 0.9492 0.0890; H 0.8495 0.4077 0.0854; H 0.7884 0.2540 0.1678; H 0.9897 0.1913 0.0523; H 0.8172 0.5466 0.3322; H 0.9213 0.4241 0.4745; H 0.7454 0.3975 0.4093; H 0.2435 0.2489 0.1337; H 0.2113 0.3497 0.3044; H 0.0907 0.4617 0.1642; H 0.5728 0.7051 0.2303"}, "gas": {"Mg2(C8H11N2)2(tBu)2": {"search": "The learned potential OrbMol-v2 relaxed 32 shaken starts, with any groups turned, and no other isomer tried. DFT relaxed the shape that it has in the crystal's start, and the potential's lowest. The second ended lower, by 0.5 kJ/mol.", "ligand_atoms_at_bonding_distance": "Mg has 1 C and 3 N (×2)", "dipole_D": 0.0, "symmetry_within_0.3_Å": {"symmetry_number": 1}, "lowest_modes_cm-1": "20 25 28 31 37 49 50 53 59 60 73 75", "structure_Å": "Mg 1.307 -0.468 -0.561; Mg -1.307 0.468 0.561; N 2.008 -1.229 1.310; N -2.008 1.229 -1.310; N 0.764 1.225 0.687; N -0.764 -1.225 -0.687; C 1.111 3.243 1.712; C -1.111 -3.243 -1.712; C 1.689 2.253 2.524; C -1.689 -2.253 -2.524; C 2.052 -0.242 2.163; C -2.052 0.242 -2.163; C 0.574 2.585 0.605; C -0.574 -2.585 -0.605; C 1.478 1.028 1.876; C -1.478 -1.028 -1.876; C 1.748 -3.363 2.537; C 3.169 -3.205 0.439; C -1.748 3.363 -2.537; C -3.169 3.205 -0.439; C 2.398 -1.438 -3.256; C 1.686 0.945 -3.152; C 3.831 0.249 -2.105; C -3.831 -0.249 2.105; C -2.398 1.438 3.256; C -1.686 -0.945 3.152; C 2.678 -2.486 1.692; C -2.678 2.486 -1.692; C 2.388 -0.180 -2.383; C -2.388 0.180 2.383; H 1.087 4.314 1.895; H -1.087 -4.314 -1.895; H 2.228 2.396 3.458; H -2.228 -2.396 -3.458; H 2.595 -0.349 3.118; H -2.595 0.349 -3.118; H 0.057 3.013 -0.250; H -0.057 -3.013 0.250; H 1.400 -2.825 3.431; H 2.278 -4.272 2.861; H 0.860 -3.674 1.966; H 2.323 -3.484 -0.212; H 3.704 -4.127 0.708; H 3.851 -2.567 -0.142; H -1.400 2.825 -3.431; H -2.278 4.272 -2.861; H -0.860 3.674 -1.966; H -3.704 4.127 -0.708; H -3.851 2.567 0.142; H -2.323 3.484 0.212; H 2.926 -1.251 -4.222; H 1.379 -1.780 -3.509; H 2.919 -2.283 -2.771; H 2.217 1.168 -4.109; H 1.654 1.891 -2.581; H 0.647 0.682 -3.422; H 3.886 1.169 -1.494; H 4.378 0.463 -3.054; H 4.409 -0.531 -1.578; H -4.378 -0.463 3.054; H -4.409 0.531 1.578; H -3.886 -1.169 1.494; H -2.926 1.251 4.222; H -1.379 1.780 3.509; H -2.919 2.283 2.771; H -1.654 -1.891 2.581; H -0.647 -0.682 3.422; H -2.217 -1.168 4.109; H 3.558 -2.229 2.316; H -3.558 2.229 -2.316"}, "MgC12H20N2 (the monomer)": {"search": "The learned potential OrbMol-v2 relaxed 32 shaken starts, with its groups turned and its ligands swung about the metal. DFT relaxed the shape that it has in the crystal's start, and the potential's lowest. They ended within 0.3 kJ/mol.", "net_unpaired_electrons": 0, "ligand_atoms_at_bonding_distance": "Mg has 1 C and 2 N", "dipole_D": 3.47, "symmetry_within_0.3_Å": {"symmetry_number": 1, "is_chiral": true}, "lowest_modes_cm-1": "15 35 38 49 80 98 110 152 158 173 213 229", "structure_Å": "Mg -0.157 -0.193 -0.598; N 1.411 -1.223 0.204; N -0.108 0.873 1.215; C 3.145 -2.359 1.150; C 2.725 -1.395 2.077; C 2.315 -2.217 0.024; C 1.655 -0.706 1.473; C 0.853 0.364 1.948; C -0.646 3.239 0.893; C -2.388 1.601 1.716; C -1.746 1.301 -2.744; C -0.698 -0.824 -3.508; C -2.717 -0.882 -2.055; C -0.907 1.985 1.731; C -1.405 -0.136 -2.333; H 3.951 -3.078 1.268; H 3.133 -1.206 3.068; H 2.337 -2.790 -0.901; H 1.054 0.765 2.955; H 0.418 3.517 0.922; H -1.238 4.087 1.271; H -0.932 3.067 -0.157; H -2.722 1.391 0.686; H -3.006 2.423 2.110; H -2.570 0.705 2.328; H -2.398 1.309 -3.648; H -0.850 1.895 -2.994; H -2.297 1.846 -1.956; H -1.348 -0.828 -4.414; H -0.450 -1.878 -3.292; H 0.240 -0.315 -3.793; H -3.300 -0.423 -1.237; H -2.554 -1.942 -1.794; H -3.374 -0.873 -2.956; H -0.602 2.187 2.778"}}}, "run_times": ["r²SCAN single point on a molecule, to choose its spin, in VASP (70 atoms): 48 s on 32 vCPUs (AMD EPYC).", "rev-vdW-DF2 relaxation of a crystal and its cell in VASP (70 atoms): 532 s on 16 vCPUs (AMD EPYC).", "rev-vdW-DF2 force constants of a crystal by finite differences in VASP, 5 runs (210 atoms): 1,904 to 2,632 s each on 32 vCPUs (AMD EPYC, Intel Xeon).", "phonons and free energies from the force constants, in Phonopy (70 atoms): 4 s on 4 vCPUs (AMD EPYC).", "single points on a crystal, up to r²SCAN+rVV10, in VASP (70 atoms): 212 s on 16 vCPUs (AMD EPYC).", "single points on a crystal, up to PBE0, in VASP (70 atoms): 1,569 s on 16 vCPUs (AMD EPYC).", "rev-vdW-DF2 single point on a molecule in its crystal's shape, in VASP (70 atoms): 328 s on 32 vCPUs (AMD EPYC).", "a search of a molecule's shapes, with the learned potential OrbMol-v2, 3 runs (35 to 70 atoms): 70 to 259 s each on 8 vCPUs (AMD EPYC, Intel Xeon).", "rev-vdW-DF2 relaxation of a molecule in VASP, 2 runs (70 atoms): 742 to 863 s each on 32 vCPUs (AMD EPYC, Intel Xeon).", "rev-vdW-DF2 force constants of a molecule by finite differences in VASP, 8 runs (70 atoms): 1,142 to 1,598 s each on 32 vCPUs (AMD EPYC, Intel Xeon).", "single points on a molecule, up to r²SCAN+rVV10, in VASP (70 atoms): 359 s on 32 vCPUs (Intel Xeon).", "single points on a molecule, up to PBE0, in VASP (70 atoms): 300 s on 32 vCPUs (AMD EPYC).", "r²SCAN single point on a molecule, to choose its spin, in VASP (35 atoms): 72 s on 16 vCPUs (AMD EPYC).", "rev-vdW-DF2 relaxation of a molecule in VASP, 2 runs (35 atoms): 530 to 1,177 s each on 16 vCPUs (AMD EPYC).", "rev-vdW-DF2 force constants of a molecule by finite differences in VASP, 5 runs (35 atoms): 1,586 to 2,048 s each on 16 vCPUs (AMD EPYC, Intel Xeon).", "single points on a molecule, up to r²SCAN+rVV10, in VASP (35 atoms): 245 s on 16 vCPUs (AMD EPYC).", "single points on a molecule, up to PBE0, in VASP (35 atoms): 177 s on 16 vCPUs (Intel Xeon)."]}